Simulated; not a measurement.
{"formula": "SrHg2", "space_group": "P6/mmm", "property": "plasma frequency and Fermi velocity", "method": {"name": "r²SCAN", "program": "The DFT code and BoltzTraP2 26.3.1", "known_error": "In our tests on 28 metals, its plasma frequencies missed the measured ones by 13% in the median and were mostly too high, most of all in the magnets Fe and FeSn, at 1.7 and 2.6 times the measured."}, "notes": ["BoltzTraP2 interpolated the bands from 481 irreducible k-points. The sums over the Fermi surface are at 300 K, without spin–orbit coupling. The plasma frequency is Drude's, unscreened. All electrons are taken to have one mean free path λ, which isn't calculated. Correlations that make electrons heavier are left out."], "values": {"plasma_frequency_eV": 4.57, "rms_fermi_velocity_1e5_m_per_s": 6.53, "resistivity_times_mean_free_path_1e-16_ohm_m2": 17.0, "lowest_plasma_frequency_eV": 4.42, "highest_plasma_frequency_eV": 4.85, "resistivity_times_mean_free_path_along_best_axis_1e-16_ohm_m2": 17.0, "resistivity_times_mean_free_path_along_worst_axis_1e-16_ohm_m2": 17.1}, "structure": {"cell": {"a": 5.035, "c": 3.911}, "sites": [["Sr", "1a", 0, 0, 0], ["Hg", "2d", "1/3", "2/3", 0.5]], "relaxed_in": "r²SCAN", "starting_structure": "a calculated one from the Materials Project"}, "ground_state": {"method": "r²SCAN", "program": "dft", "energy_above_hull_meV_per_atom": 0, "magnetic_order": "none"}, "notes_on_the_results": {"notes": ["The plasma frequency is 4.42 eV in the ab plane and 4.85 along c, with a root mean square of 4.57. On their own k-mesh, these sums have 0.54 states per eV and atom at the Fermi level.", "The resistivity times λ is 17.0 × 10⁻¹⁶ Ω m² in the ab plane and 17.1 along c, with a harmonic mean of 17.0."]}, "run_times": {"this_property": ["r²SCAN single point with band energies, 5 runs (3 atoms, 640 k-points): from 9 s (bands at 84 k-points) to 14 s (bands at 320 k-points) on 4 vCPUs (AMD EPYC), summing to 58 s.", "BoltzTraP2, band interpolation and Boltzmann transport, 3 runs (3 atoms, 4 bands): from 9 s (189 irreducible k-points) to 10 s (481 irreducible k-points) on 4 vCPUs (AMD EPYC), summing to 29 s.", "Together these used 5.8 vCPU-minutes."]}}